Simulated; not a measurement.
{"material": "amorphous Al₆₆Hf₂₄Y₁₀ oxide", "nominal_atomic_percent": {"Al": 25.19, "Hf": 9.16, "O": 61.83, "Y": 3.82}, "how_its_cells_were_made": "The learned potential PET-MAD-S 1.6 cooled 6 melts of about 100 atoms (starting temperature 3500 to 4500 K) at 76 to 98 K/ps, with its pressure corrected to DFT's, to 45% of their starting temperature, and then to 300 K in a few ps. VASP, in r²SCAN+rVV10 without spin, then relaxed each glass's atoms and volume at 0 K. Springs kept the hot anions from pairing. So fast a quench leaves more disorder than a real glass has, and the composition may really crystallise or unmix.", "cells": 6, "density": {"method": "The volume that VASP's r²SCAN+rVV10 gave after the learned potential's quench.", "known_error": "It was 4% from the measured density (root mean square) in 45 oxide glasses and dense films.", "g_per_cm3": 5.17}, "thermal_conductivity": {"method": "Calculated by the harmonic theory of Allen and Feldman, in r²SCAN+rVV10 without spin, by our plane-wave PAW DFT code. That relaxed each cell's atoms again at its volume, to 0.003 eV/Å, and found its force constants by perturbation theory, at 500 eV and Γ. They were interpolated to 4×4×4 wavevectors, with the long-ranged forces of the Born charges. A mode's diffusivity sums its couplings to the others by the heat flux, and we gave that sum's delta function a Gaussian's standard deviation of 1.4 meV, which is four spacings of the lower half of the modes. The modes have Bose–Einstein statistics, and the structure is frozen at every temperature. Anharmonicity, the long free paths of sound waves, any electrons' heat and a film's interfaces are left out.", "known_error": "It usually reads low, and it failed its check on films. For about 55 bulk oxide glasses at room temperature, it gave a median 0.8 of the measured value, and 0.65 to 1.1 for eight in ten. About a quarter of those were measured as diffusivities, which we multiplied by our own heat capacities. For 19 oxide and nitride films the median was 0.8 too, but that range was 0.5 to 1.6, and it predicted the changes between one laboratory's films no better than assuming none. In–Zn and In–Ga–Zn oxides read 0.45 to 0.75, and no oxide of Hf or Zr could be checked. Other temperatures are nearly unchecked, and the cold values can be much lower still, as Si₃N₄'s was at 100 K.", "numerical_tests": "In tests on three to fourteen oxide cells each, other k-points, a higher cutoff or HSE06 moved the value at 300 K by under 2%. Twice the atoms moved Al₂O₃'s by 2%, and SiO₂'s by −1 ± 8%. VASP's force constants, with our own sum, agreed within 3% in two cells.", "cautions": ["Some of these results are doubtful; see the notes after them."], "at_300_k_w_per_m_k": 1.0, "its_standard_error_over_the_cells": 0.02, "by_cell_at_300_k_w_per_m_k": {"1": 1.01, "2": 0.963, "3": 1.05, "4": 1.02, "5": 1.03, "6": 0.945}, "thermal_diffusivity_at_300_k_mm2_per_s": 0.412, "by_temperature_w_per_m_k": {"100 K": 0.411, "150 K": 0.62, "200 K": 0.785, "250 K": 0.909, "300 K": 1.0, "400 K": 1.12, "500 K": 1.19, "600 K": 1.23}, "notes_on_the_results": {"cautions": ["In cell 5, some interpolated modes away from Γ are imaginary, and are left out."]}}, "minimum_thermal_conductivity": {"method": "Cahill and Pohl's formula, for comparison, with the speeds of sound from Voigt's averages of VASP's r²SCAN+rVV10 elastic constants. For those a learned potential proposed how the ions follow a strain.", "known_error": "For about 75 oxides and nitrides, the value at 300 K was a median 1.0 times the measured one, and 0.7 to 1.6 for eight in ten. Such cells' Young's moduli average about a fifth under the measured ones, so the speeds are probably a tenth low.", "longitudinal_and_transverse_speeds_km_per_s": [5.82, 3.22], "at_300_k_w_per_m_k": 1.1, "at_high_temperature_w_per_m_k": 1.3}, "thermodynamics": {"method": "Our harmonic sums over the same r²SCAN+rVV10 modes of our DFT code, at constant volume.", "known_error": "They weren't checked against measurements. They leave out anharmonicity, expansion, the glass transition and the configurational entropy.", "heat_capacity_j_per_g_k": {"100 K": 0.161, "150 K": 0.262, "200 K": 0.348, "250 K": 0.417, "300 K": 0.47, "400 K": 0.542, "500 K": 0.585, "600 K": 0.612}, "vibrational_entropy_at_300_k_j_per_k_and_mole_of_atoms": 16.0, "zero_point_energy_mev_per_atom": 81.8}, "vibrations": {"method": "Our sums over the same harmonic r²SCAN+rVV10 modes and Allen–Feldman diffusivities of our DFT code, with the cells pooled. A participation ratio is 1 where all atoms share a mode's energy equally.", "known_error": "They weren't checked against measurements. In four cells of various glasses, VASP's wavenumbers agreed within about 5 cm⁻¹ (root mean square). So small a cell describes the lowest band poorly, and overstates a localised mode's participation ratio.", "columns": ["per cent of the modes", "their mean diffusivity in mm²/s", "per cent of the conductivity at 300 K", "their mean participation ratio at Γ", "per cent of the infrared intensity at Γ, by the Born charges of every cell"], "by_wavenumber_per_cm": {"0 to 100": [5.6, 0.679, 13.3, 0.17, 0.6], "100 to 200": [13.6, 0.455, 20.9, 0.3, 3.3], "200 to 300": [14.6, 0.435, 19.8, 0.45, 8.5], "300 to 400": [14.0, 0.411, 16.2, 0.45, 11.6], "400 to 500": [13.1, 0.382, 12.2, 0.4, 17.7], "500 to 600": [11.6, 0.332, 7.9, 0.37, 16.8], "600 to 700": [9.7, 0.286, 4.6, 0.32, 17.0], "700 to 800": [8.8, 0.264, 3.1, 0.26, 13.9], "800 to 900": [6.7, 0.241, 1.7, 0.18, 8.0], "900 to 1000": [2.2, 0.165, 0.3, 0.08, 2.3], "1000 to 1100": [0.2, 0.172, 0.0, 0.02, 0.4]}}, "dielectric_response": {"method": "Perturbation theory in r²SCAN+rVV10 by our DFT code, on a shifted 2×2×2 mesh, with the ions' part from the harmonic modes at Γ. One soft mode can dominate that part in a cell, so these are medians over every cell.", "known_error": "These weren't themselves checked against measurements. In 356 oxide cells both constants were a median 2% above those of a method in VASP, whose static constant erred by about 25% against measured oxides. That one was 1.6 to 1.8 times too high for five of nine films with much La or Zr, and only 0.4 to 0.6 of the four highest measured constants, those of Nb₂O₅, SrTa₂O₆, LaLuO₃ and a bismuth borate.", "electronic_dielectric_constant": 3.31, "static_dielectric_constant": 11.6, "mean_born_charges_e": {"Al": 2.82, "Hf": 4.56, "O": -2.05, "Y": 3.7}}, "run_times": ["r²SCAN+rVV10 relaxation, perturbation theory with a field and Allen–Feldman sums in our DFT code, 6 runs (97 to 102 atoms): 404 to 762 s each on 16 vCPUs (AMD EPYC)."]}